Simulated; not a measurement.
{"formula": "HfZrO4", "space_group": "P-4m2", "property": "effective masses", "method": {"name": "r²SCAN without spin–orbit coupling or phonons, as the bare bands' conductivity masses, averaged over each edge's carriers at 300 K", "program": "The DFT code and BoltzTraP2 26.3.1", "known_error": "In our tests against HSE06 with spin–orbit coupling, r²SCAN's mean masses were 8% off for the electrons of 12 semiconductors and 13% off for the holes of nine, which were mostly too light."}, "notes": ["A carrier's mass is the harmonic mean over directions.", "The distance to the next band is the least at one k-point, among the states within 0.1 eV of the edge.", "The remaining notes are on the crystal's structure and ground state.", "The gap in r²SCAN is typically 20 to 30% too narrow, by our tests."], "structure": {"cell": {"a": 3.589, "c": 5.215}, "sites": [["Hf", "1a", 0, 0, 0], ["Zr", "1c", 0.5, 0.5, 0.5], ["O", "2g", 0, 0.5, 0.1951], ["O", "2g", 0, 0.5, 0.6979]], "relaxed_in": "r²SCAN", "starting_structure": "an ordered model of a disordered alloy, made by putting other elements into a structure from the Materials Project or the Crystallography Open Database and relaxing it with the learned potential PET-OMat"}, "values": {"electron_mass_mₑ": 0.99, "electron_masses_by_direction_mₑ": {"in the ab plane": 0.75, "along c": 2.8}, "electron_density_of_states_mass_mₑ": 1.1, "effective_density_of_conduction_states_at_300_K_per_cm3": 2.9e+19, "conduction_bottom_at": "Γ", "distance_to_the_next_conduction_band_eV": 0.23, "hole_mass_mₑ": 1.9, "hole_masses_by_direction_mₑ": {"in the ab plane": 3.0, "along c": 1.1}, "hole_density_of_states_mass_mₑ": 9.8, "effective_density_of_valence_states_at_300_K_per_cm3": 7.7e+20, "valence_top_at": "Z", "distance_to_the_next_valence_band_eV": 0.0}, "ground_state": {"method": "r²SCAN", "program": "dft", "energy_above_hull_meV_per_atom": 38, "magnetic_order": "none"}, "notes_on_the_results": {"notes": ["Two bands meet at the valence top."]}, "run_times": {"this_property": ["r²SCAN single point with band energies, 7 runs (6 atoms, 150 k-points): from 5 s (bands at 10 k-points) to 15 s (bands at 320 k-points) on 4 vCPUs (AMD EPYC), summing to 67 s.", "BoltzTraP2, band interpolation and Boltzmann transport (6 atoms, 5 bands, 591 irreducible k-points): 34 s on 4 vCPUs (Intel Xeon).", "Together these used 6.7 vCPU-minutes."]}}